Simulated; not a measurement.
{"step": "BF2* → BF* + F*", "face": "Ir(211)", "about": "Part of a network of reactions for the thermal atomic layer deposition of Ir on itself. The slab was cut from the crystal at rev-vdW-DF2's lattice (a = 3.859 Å), and is 8.5 Å thick, with its lowest 50% of atoms held. It has (111) terraces three atoms wide, between (100) steps. In rev-vdW-DF2's tests of this slab with Cl, CO and an adatom, a finer k-mesh than the energies' moved an energy of adsorption by up to 0.008 eV (0.4%), a wider cell (where the site was the same) by 0.009 eV (0.5%), and more held layers by 0.02 eV (1.2%), where the percentages are of those energies' mean size.", "method": "Plane-wave PAW DFT in our DFT code. rev-vdW-DF2 made the structures and vibrations, from starts that learned potentials proposed, and r²SCAN+rVV10, optB88-vdW and RPBE are single points on those structures. optB88-vdW is close kin to rev-vdW-DF2, so their agreement shows little, and RPBE has no dispersion, so it binds large fragments too weakly. A star marks what is adsorbed. Each fragment is alone in its cell on a clean face, where a film that grows is crowded and rough. Energies are electronic, with no zero-point energy unless they say so. The slab is Ir72, with its lowest 36 atoms held, in a cell of 1.09 nm² by 25 Å, with a dipole correction. Its k-mesh is 2×2 shifted for structures and 3×3 shifted for energies, which are extrapolated from a Gaussian smearing of 0.2 eV. Each energy had a search for lower electronic states. rev-vdW-DF2's also tested for a magnet, and the other methods have spin only where it found one. Wavenumbers are with the slab held still, so by the reduced mass the stretch of a bond to one of its atoms is too low, by up to about half where that atom is much the lighter. Reactants and products are each at their lowest found, and apart, from runs that aren't among those timed here. Atoms count as bonded within 1.22 times the sum of their covalent radii plus 0.1 Å, and hollows of different stacking aren't told apart.", "search": "The learned potential PET-MAD began 18 scans and 40 guesses with the bonds half made, and refined the lowest, which it also tried at 24 other places. Another learned potential climbed from 32 copies of the lowest tops. DFT tried 3 of the lowest paths, and a lower one may exist. Moves between sites and conformers are taken to be faster than the step. One calculator jumped between all these structures, which is the likely cause of any warning on its trajectory's energy.", "known_errors": ["Against 15 barriers of small molecules on Ru, Rh, Ir and NiAl, derived from measurements (three are those of functionals that match molecular beams, one of them RPBE), the mean absolute error was 0.41 eV (46% of the mean size) in rev-vdW-DF2, 0.50 (55%) in r²SCAN+rVV10, 0.35 (39%) in optB88-vdW and 0.16 (18%) in RPBE. On average rev-vdW-DF2 put the 7 from the gas 0.56 eV (77%) too low, the 5 splittings on the surface 0.29 eV (31%) too low and the 3 recombinations 0.28 eV (22%) too high. In rev-vdW-DF2, 29 differences between them of over 0.2 eV (0.87 on average) were 58% off, and 86% had the right sign. So rev-vdW-DF2 missed our pass mark (0.2 eV and 25%, with differences under 50% off and 85% right in sign). RPBE met it. Trends between faces are barely tested. No measured case had a halogen, a precursor or a large ligand, or was on Mo or a silicide.", "A random 162 steps were searched again on PET-MAD alone, about three times as hard and from another seed. In rev-vdW-DF2 its top was over 0.1 eV lower (about 14% of a typical barrier) in 24, and that much higher in 11. Only 10 of the lower ones were converged saddles that lead to the products, and those were at most 0.5 eV lower.", "As a test of the program alone, VASP made r²SCAN+rVV10 single points on the same structures for 1099 steps of smaller fragments without spin. Its barriers differed from our DFT code's by a mean 0.004 eV (0.6% of their mean size), and by at most 0.03."], "outcome": "The top is a saddle that was converged on DFT's forces, with a negative curvature along its mode. DFT relaxations from its two sides gave the structures before and after it. Those could stop at 0.05 eV/Å, so either may be a shelf and no true minimum.", "top_above_the_reactants_eV": {"rev-vdW-DF2": 0.85, "r²SCAN+rVV10": 0.76, "optB88-vdW": 0.9, "RPBE": 1.04, "range": "0.28 eV, 32% of their mean size (0.14 eV without RPBE)"}, "reaction_energy_eV": {"rev-vdW-DF2": 0.06, "r²SCAN+rVV10": -0.15, "optB88-vdW": 0.18, "RPBE": 0.21, "range": "0.36 eV, 240% of their mean size (0.33 eV without RPBE)", "signs": "differ"}, "rates": {"about": "By transition-state theory, at kT/h over the highest in free energy of the top and the two sides, with no tunnelling, diffusion or count of equivalent paths. Where two fragments meet, a constant is per site, and is to be multiplied by both coverages. The adsorbate's atoms vibrate harmonically on a rigid slab, with imaginary modes and those under 50 cm⁻¹ raised to that, which understates the entropy of what is loosely bound.", "°C": [200, 300, 400], "forward": {"rev-vdW-DF2_zero_point_change_to_the_top_eV": -0.04, "rev-vdW-DF2_prefactor_over_the_top_at_300_°C_per_s": "7.5e+11", "log10_rate_constant_per_s": {"rev-vdW-DF2": [3.2, 4.8, 5.8], "r²SCAN+rVV10": [4.2, 5.5, 6.5], "optB88-vdW": [2.8, 4.4, 5.5], "RPBE": [1.2, 3.1, 4.4], "range": [3.0, 2.4, 2.1], "range_without_RPBE": [1.4, 1.1, 1.0]}}, "backward": {"rev-vdW-DF2_zero_point_change_to_the_top_eV": 0.0, "rev-vdW-DF2_prefactor_over_the_top_at_300_°C_per_s": "5.1e+12", "log10_rate_constant_per_s": {"rev-vdW-DF2": [4.2, 5.7, 6.7], "r²SCAN+rVV10": [2.9, 4.6, 5.8], "optB88-vdW": [5.0, 6.4, 7.3], "RPBE": [3.8, 5.4, 6.5], "range": [2.1, 1.8, 1.5], "range_without_RPBE": [2.1, 1.8, 1.5]}}}, "in_rev-vdW-DF2": {"apart": {"BF2*": "B to 1 Ir", "BF*": "B to 4 Ir", "F*": "F to 2 Ir"}, "along_the_path": {"before": {"eV_against_the_top_on_the_structures_mesh": -0.76, "parting_B2–F3_Å": 1.34, "bonded": "B to 1 Ir"}, "top": {"eV_against_the_top_on_the_structures_mesh": 0.0, "parting_B2–F3_Å": 2.07, "bonded": "B to 2 Ir; F to 1 Ir"}, "after": {"eV_against_the_top_on_the_structures_mesh": -0.68, "parting_B2–F3_Å": 4.55, "bonded": "B to 4 Ir; F to 1 Ir"}}, "at_the_top": {"bonds_to_the_slab_Å": {"B2–Ir(s)": [2.09, 2.12], "F3–Ir(s)": [2.04]}, "own_bonds_Å": {"F1–B2": 1.31}, "bader_charge_e": -0.21, "bader_charges_e": {"F1": -0.83, "B2": 1.24, "F3": -0.62}, "work_function_eV": {"clean": 5.53, "with_it": 5.82}, "d_band_centre_of_the_bonded_atoms_when_clean_eV": -2.01, "largest_move_of_a_slab_atom_Å": 0.21, "wavenumbers_cm-1": "290i 98 121 154 267 342 406 473 1316", "structure_Å": "F1 0.00 0.00 2.01; B2 -0.61 -0.28 0.89; F3 -2.39 0.59 1.49; Ir(s) -0.12 0.01 -1.15; Ir(s) -1.60 -1.89 -0.02; Ir(s) -3.67 -0.07 0.05"}}, "run_times": ["a search for a fragment's poses with the learned potential PET-MAD (75 atoms): 314 s on 16 vCPUs (AMD EPYC).", "a search for a step's saddles with the learned potential PET-MAD (75 atoms): 386 s on 16 vCPUs (AMD EPYC).", "rev-vdW-DF2 search for a saddle and its ends in our DFT code, with the learned potential PET-MAD choosing the steps (75 atoms): 857 s on 16 vCPUs (AMD EPYC).", "rev-vdW-DF2 relaxation of a slab in our DFT code (72 atoms): 37 s on 16 vCPUs (AMD EPYC).", "rev-vdW-DF2 single point on a slab in our DFT code, with a search for lower electronic states, 3 runs (72 to 75 atoms): 23 to 316 s each on 16 vCPUs (AMD EPYC).", "r²SCAN+rVV10 single point on a slab in our DFT code, with a search for lower electronic states, 2 runs (72 to 75 atoms): 120 to 255 s each on 16 vCPUs (AMD EPYC, Intel Xeon).", "optB88-vdW single point on a slab in our DFT code, with a search for lower electronic states, 2 runs (72 to 75 atoms): 48 to 313 s each on 16 vCPUs (AMD EPYC, Intel Xeon).", "RPBE single point on a slab in our DFT code, with a search for lower electronic states, 2 runs (72 to 75 atoms): 37 to 62 s each on 16 vCPUs (AMD EPYC).", "searches for saddles and their ends with a learned potential, and not DFT (75 atoms): 17 s on one shared H100.", "rev-vdW-DF2 force constants of an adsorbate by finite differences in our DFT code (75 atoms): 293 s on 16 vCPUs (AMD EPYC)."]}